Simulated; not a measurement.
{"subject": "Segregation of Ni in place of Si to the (011) twin boundary of NiSi (MnP type)", "series": ["Guests in place of Si at the (011) twin boundary of NiSi (MnP type), in which the guest changes", "Ni in place of Si at the grain boundaries of NiSi (MnP type), in which the boundary changes"], "method": "Plane-wave PAW r²SCAN, at a cutoff of 480 eV, with no spin–orbit coupling, zero-point energy or entropy. The periodic cell has 160 sites and one guest for every 0.66 nm² of the boundary, 8.3 Å from its images. Its size is fixed, and its second boundary, whose atoms are held, is 14.4 Å away. The learned potential PET-MAD proposed forms at the boundary from 24 starts. r²SCAN relaxed 5 of those forms, mostly the likeliest to be lowest. The perfect crystal, in a cell of 96 sites, was searched likewise. A guest beside a vacancy wasn't tried, and a large one may lie lower there. Relaxations ran to 0.015 eV/Å, looser than the program's default, on 6 k-points with a Gaussian smearing of 0.25 eV. Each energy is a single point on 31 k-points, at a smearing of 0.15 eV, with a search for lower electronic states, extrapolated to no smearing. In those the program solves a few k-points and interpolates to the rest, which isn't its default, and the search's trials take a coarser mesh. The other cells' meshes are about as dense. The other methods are such single points on r²SCAN's lowest structures, scaled to their own volume of NiSi: PBEsol (360 eV, lengths × 0.9978) and RPBE (360 eV, lengths × 1.0162). Neighbours are an element's atoms up to 1.25 times as far as its nearest. A segregation energy is a form's energy less that of the guest's lowest form in the perfect crystal, so a negative one means that the boundary binds it. Whether the guest would dissolve or precipitate isn't tested.", "known_errors": "In our tests on 6 cases in conducting compounds, twice the area moved the lowest segregation energy by 0.03 eV on average (3% of the mean size, and at most 0.05 eV), and the change in the work of separation by 0.02 eV on average (2% of the mean size, and at most 0.03 eV). Harder searches on other potentials found a form over 0.05 eV lower, in the bulk or at the boundary, in 1 of 20 random cases, and on the faces in 1 of 20. The wider cells were of NiAl, RuAl and TiN, the searches were in those, ZrN and TaN, and neither had a silicide or an antisite.", "lab_check": "Too few measurements could be compared to pass or fail our segregation energies in conducting compounds. Against the only one, a loosely measured free energy in NiAl, r²SCAN bound the guest too strongly, by 438% of the measured size.", "clean_boundary": {"method": "r²SCAN", "crystal": "MnP type", "disorientation_deg": 62.13, "energy_J_m2": 0.279, "excess_volume_A": 0.04, "work_of_separation_J_m2": 3.16, "roomiest_hole_radius_A": 1.95, "roomiest_hole_radius_in_the_bulk_A": 1.93, "repeat_in_coincidence_cells": 1, "found_by": "A search of 854 trials on interatomic potentials, ranked by the learned PET-MAD, varied the grains' slide, the boundary's number of atoms and its repeat, at the crystal's composition. r²SCAN relaxed the lowest candidates, and this is the lowest of those that ended soundly, or the simplest that ties with it."}, "in_the_perfect_crystal": [{"form": "in place of Si", "r²SCAN": {"site_without_the_guest": {"neighbours": "6 Ni at a mean 2.34 Å and 4 Si at a mean 2.91 Å", "Voronoi_volume_A3": 12.3}, "guest_to_neighbours_A": {"Si": [2.38, 2.38, 2.92], "Ni": [2.41, 2.41, 2.43, 2.46, 2.54, 2.54]}, "guest_Voronoi_volume_A3": 12.7, "largest_move_of_the_host_A": 0.19, "guest_Bader_charge_e": -0.09, "guest_Hirshfeld_moment_muB": 0.0}, "PBEsol": {"guest_Hirshfeld_moment_muB": 0.0}, "RPBE": {"guest_Hirshfeld_moment_muB": 0.0}}], "at_the_boundary": [{"form": "in place of Si, 2.0 Å from the plane", "such_places_per_nm2": 12.05, "r²SCAN": {"site_without_the_guest": {"neighbours": "6 Ni at a mean 2.33 Å and 3 Si at a mean 2.82 Å", "Voronoi_volume_A3": 12.2}, "guest_to_neighbours_A": {"Si": [2.35, 2.37], "Ni": [2.35, 2.36, 2.41, 2.41, 2.46, 2.76]}, "guest_Voronoi_volume_A3": 12.6, "largest_move_of_the_host_A": 0.18, "guest_Bader_charge_e": -0.13, "guest_Hirshfeld_moment_muB": 0.0, "segregation_energy_eV": 0.09}, "PBEsol": {"guest_Hirshfeld_moment_muB": 0.0}, "RPBE": {"guest_Hirshfeld_moment_muB": 0.0}}, {"form": "in place of Si, 0.9 Å from the plane", "such_places_per_nm2": 12.05, "r²SCAN": {"site_without_the_guest": {"neighbours": "6 Ni at a mean 2.34 Å and 3 Si at a mean 2.78 Å", "Voronoi_volume_A3": 12.4}, "guest_to_neighbours_A": {"Si": [2.3, 2.35], "Ni": [2.44, 2.44, 2.46, 2.46, 2.46, 2.51]}, "guest_Voronoi_volume_A3": 12.7, "largest_move_of_the_host_A": 0.24, "guest_Bader_charge_e": -0.15, "guest_Hirshfeld_moment_muB": 0.0, "segregation_energy_eV": 0.11}}], "lowest_form": {"segregation_energy_eV": {"r²SCAN": 0.09, "PBEsol": 0.09, "RPBE": 0.09}, "agreement": "The methods agree on the sign. In r²SCAN, PBEsol and RPBE the guest prefers the bulk. They span 0.00 eV, or 0% of the largest."}, "cohesion": {"method": "The cell is parted at the weakest cut that was found for the clean boundary (others may be as weak) by 13 Å of vacuum, with a dipole correction, and relaxed. The change in the work of separation is the guest's energy on the faces less that in its lowest form at the boundary (Rice and Wang's measure), so a positive one strengthens it and a negative one embrittles it. This is ideal brittle parting, with no plasticity, and it matters only as far as the guest gathers there. r²SCAN relaxed 6 of the potential's forms on the faces.", "lab_check": "Too few measurements could be compared to pass or fail our changes to cohesion in conducting compounds. r²SCAN had the right sign for 0 of 2 guests that mechanical tests find to strengthen NiAl's boundaries, or for 2 of 2 with the guest left where the cut finds it. No other compound was checked.", "doubts": ["Some of these results are doubtful; see the notes after them."], "with_the_guest_in_its_lowest_form_on_or_just_under_either_face": {"form": "0.5 Å beyond the outermost plane of a face that ends in Si, with one Si site left empty on the other face", "r²SCAN": {"site_without_the_guest": {"neighbours": "4 Ni at a mean 2.29 Å and 1 Si at a mean 2.49 Å"}, "guest_to_neighbours_A": {"Si": [2.15, 2.27], "Ni": [2.35, 2.48, 2.58, 2.77]}, "largest_move_of_the_host_A": 0.23, "guest_Bader_charge_e": -0.25, "guest_Hirshfeld_moment_muB": 0.0, "change_in_work_function_eV": -0.14, "segregation_energy_eV": 0.04}, "PBEsol": {"guest_Hirshfeld_moment_muB": 0.0}, "RPBE": {"guest_Hirshfeld_moment_muB": 0.0}, "change_in_work_of_separation_eV_per_guest": {"r²SCAN": -0.05, "PBEsol": 0.02, "RPBE": -0.12}, "at_this_coverage": {"r²SCAN": {"J_m2": -0.01, "percent_of_the_clean_work": -0.4}}, "agreement": "In RPBE it lowers the work of this parting, which may not be the easiest. In r²SCAN and PBEsol the value is within 0.05 eV of zero. They span 0.14 eV, or 117% of the largest."}, "with_the_guest_left_where_that_cut_finds_it": "the same form", "notes_on_the_results": {"doubts": ["A form on the faces that relaxed about 0.1 eV lower isn't counted, since in it the guest and another defect lie apart."]}}, "structure": {"about": "The lowest form at the boundary, relaxed in r²SCAN, in Å, from the guest outwards. The boundary is normal to z.", "cell": [[5.111, 6.496, 0.0], [-5.111, 6.496, 0.0], [0.0, 0.0, 28.746]], "atoms": "Ni 0.00 0.00 0.00; Si 1.60 1.39 1.01; Ni -1.81 1.34 -0.67; Ni 0.85 -0.54 2.13; Si 1.67 -0.08 -1.68; Ni 0.97 -2.08 -0.72; Ni 0.83 1.96 -1.13; Ni -1.69 -1.40 -1.10; Ni -1.76 0.16 2.12; Si 2.48 -1.75 1.04; Si -0.79 1.52 -2.73; Si -2.55 -1.69 1.02; Si -0.07 -1.70 -2.75; Si -0.72 3.20 0.04; Si -0.04 1.47 2.93; Si -0.73 -3.22 0.02; Si -0.86 -1.80 2.92; Ni 3.32 1.34 -0.65; Ni 0.82 -3.09 1.97; Si -3.33 -0.07 -1.81; Ni -1.72 2.75 1.99; Si -3.39 1.47 1.05; Ni 3.43 -1.39 -1.07; Ni 3.38 0.16 2.00; Ni 0.80 0.18 -3.87; Ni -1.75 -0.41 -3.58; Ni 0.84 3.41 1.97; Si 1.84 -0.03 4.00; Si 2.47 3.21 -1.85; Si -2.63 3.14 -1.83; Ni -1.77 -3.76 1.94; Ni 0.86 2.84 -3.60; Ni 0.88 4.58 -0.65; Ni -4.29 -0.50 1.99; Ni 0.78 -4.66 -1.07; Ni 3.33 -0.41 -3.54; Si 4.93 -0.02 0.05; Ni 0.76 -1.95 4.67; Ni -1.67 1.30 4.67; Si -3.31 -0.03 3.96; Ni 0.87 -3.66 -3.57; Ni -1.68 -3.06 -3.92; Si 1.75 -1.76 -4.67; Ni -1.68 3.42 -3.90; Ni 0.87 1.84 5.08; Si 2.48 1.48 -4.67; Si -0.08 4.79 -2.76; Ni -1.77 -1.42 5.05; Si -2.63 1.48 -4.67; Si 2.38 3.20 3.92; Si -0.85 4.72 2.93; Si 2.38 -3.28 3.93; Si -0.79 -0.15 -5.64; Si -0.82 -4.96 -2.76; Si -0.06 -5.00 2.92; Ni -4.32 0.18 -3.89; Si -0.12 -0.09 5.84; Ni 3.45 1.30 4.69; Si -3.37 -1.76 -4.68; Ni 3.36 -1.42 5.07; Si -0.09 3.10 -5.66; Ni 0.77 4.54 4.68; Ni 0.88 1.16 -6.42; Si -0.08 -3.39 -5.65; Si -0.79 3.15 5.84; Si -0.79 -3.33 5.83; Ni 0.86 -4.66 5.06; Ni -1.76 -2.09 -6.42; Ni 0.80 -1.51 -6.76; Si 4.30 -0.15 -5.63; Ni -1.69 1.74 -6.76; Si 1.73 -1.73 6.78; Si 2.48 1.52 6.79; Si -2.64 1.52 6.78; Ni 3.35 -2.09 -6.43; Si 5.01 -0.09 5.84; Ni 3.43 1.74 -6.75; Si -3.37 -1.73 6.78; Ni -1.69 -0.43 7.59; Si 2.48 -0.21 -7.56; Ni 0.87 0.16 7.92; Si -2.63 -0.21 -7.56; Ni 0.79 2.82 7.59; Si 1.75 3.04 -7.56; Ni 3.42 -0.43 7.59; Ni 0.87 -5.34 -6.41; Ni 0.79 4.99 -6.77; Ni 0.79 -3.68 7.59; Si 1.74 -3.46 -7.56; Si -0.10 1.38 -8.51; Ni -1.76 -3.09 7.91; Si -0.79 -1.87 -8.51; Ni -1.77 3.41 7.91; Si -0.82 1.46 8.70; Si -0.08 -1.79 8.70; Ni -4.24 0.16 7.92; Ni 0.87 -0.55 -9.29; Si -0.79 4.63 -8.51; Ni -1.66 0.00 -9.67; Ni -1.76 2.70 -9.29; Si -0.08 4.70 8.70; Si -0.10 -5.12 -8.50; Si 2.47 -0.16 9.67; Si -2.64 -0.17 9.67; Si -0.81 -5.04 8.70; Ni -1.76 -3.80 -9.29; Ni -4.24 -0.55 -9.29; Ni 0.77 3.25 -9.67; Ni 0.77 -3.25 -9.67; Ni 3.45 0.00 -9.67; Si 1.75 3.08 9.67; Si 1.75 -3.41 9.67; Ni 0.79 1.14 10.45; Si 1.82 1.32 -10.40; Ni -1.68 -2.11 10.45; Si 2.40 -1.92 -10.40; Si -2.71 -1.92 -10.40; Ni 0.87 -1.53 10.78; Si -3.29 1.32 -10.40; Ni -1.76 1.72 10.79; Ni 3.42 -2.11 10.44; Si -0.04 -0.21 -11.41; Ni 3.35 1.72 10.79; Si -0.81 -0.23 11.59; Ni 0.79 -5.36 10.45; Si -0.85 3.04 -11.41; Ni 0.87 4.97 10.79; Si -0.85 -3.45 -11.41; Si -0.08 3.02 11.59; Si -0.08 -3.47 11.59; Si 4.30 -0.23 11.59; Ni 0.83 1.76 -12.36; Ni -1.72 1.12 -12.36; Ni -1.72 -1.48 -12.36; Ni 0.83 -2.13 -12.36; Si 1.76 1.37 12.53; Ni 3.39 1.12 -12.36; Ni 3.39 -1.48 -12.36; Si 2.46 -1.87 12.53; Si -2.66 -1.87 12.53; Si -0.04 6.29 -11.41; Si -3.35 1.37 12.53; Ni 0.83 4.37 -12.36; Ni 0.83 -4.73 -12.36; Ni 0.79 -0.55 13.31; Si 1.71 -0.21 -13.31; Ni -1.69 2.69 13.31; Si -3.40 -0.21 -13.31; Ni -1.78 -0.01 13.69; Si 2.51 3.04 -13.31; Si -2.60 3.04 -13.31; Ni -1.69 -3.80 13.31; Ni -4.32 -0.55 13.31; Ni 3.33 -0.01 13.69; Ni 0.89 3.24 13.69; Ni 0.89 -3.25 13.69; Si -0.15 1.32 -14.32; Si -0.74 -1.92 -14.32; Si -0.74 4.57 -14.32; Si -0.15 -5.17 -14.32"}, "run_times": ["relaxations with the learned potential PET-MAD, which propose the guest's sites, 3 runs (96 to 160 atoms): 84 to 233 s each on 16 vCPUs (AMD EPYC).", "r²SCAN relaxation, 6 runs (96 to 160 atoms): 98 to 536 s each on 8 vCPUs (AMD EPYC, Intel Xeon).", "r²SCAN single point, with a search for lower electronic states, in the DFT code (96 atoms): 336 s on 8 vCPUs (AMD EPYC).", "r²SCAN single point, with a search for lower electronic states, in the DFT code, 7 runs (96 to 160 atoms): 22 to 70 s each on one H200.", "PBEsol stresses of the perfect crystal, for its lattice, in the DFT code (8 atoms): 54 s on 16 vCPUs (AMD EPYC).", "PBEsol single point, with a search for lower electronic states, in the DFT code, 2 runs (96 atoms): 165 to 233 s each on 8 vCPUs (AMD EPYC).", "RPBE stresses of the perfect crystal, for its lattice, in the DFT code (8 atoms): 49 s on 16 vCPUs (AMD EPYC).", "RPBE single point, with a search for lower electronic states, in the DFT code, 2 runs (96 atoms): 156 to 224 s each on 8 vCPUs (AMD EPYC).", "r²SCAN relaxation, 5 runs (160 atoms): 291 to 712 s each on 16 vCPUs (AMD EPYC).", "PBEsol single point, with a search for lower electronic states, in the DFT code, 4 runs (160 atoms): 21 to 38 s each on one H200.", "RPBE single point, with a search for lower electronic states, in the DFT code, 3 runs (160 atoms): 23 to 34 s each on one H200.", "r²SCAN relaxation, 8 runs (160 atoms): 13 to 29 s each on one H200.", "r²SCAN relaxation (160 atoms): 12 s on one H100.", "RPBE single point, with a search for lower electronic states, in the DFT code (160 atoms): 37 s on one H100."]}